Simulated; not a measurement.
{"formula": "Pb3O4", "space_group": "P4_2/mbc", "property": "relaxed structure and ground state", "method": {"name": "revPBE+D3", "program": "dft", "in_general": "The crystal is relaxed with density functional theory in a plane-wave PAW code, using revPBE+D3, with spin. That is revPBE, a GGA functional, with the D3(BJ) correction for dispersion forces. DFT starts from a learned potential's guess (PET-MAD or PET-OMat) where that lies near the starting structure, and from the starting structure too where the guess goes far. A few collinear magnetic orders are tried wherever a moment survives, and the relaxation keeps the starting symmetry unless such an order lowers it. All this is at 0 K, for perfectly ordered crystals, without zero-point energy, spin–orbit coupling or a Hubbard U.", "caveats": ["Spin–orbit coupling, which is left out, may narrow or close this gap. In our tests on 186 insulators with lead, pooled over methods from PBE and r²SCAN to hybrids and G₀W₀, it took 0.3 eV off the gap in the median, and up to 1.4."]}, "structure": {"cell": {"a": 8.877, "c": 6.717}, "sites": [["Pb", "4d", 0, 0.5, 0.25], ["Pb", "8h", 0.1416, 0.1612, 0], ["O", "8g", 0.327, 0.827, 0.25], ["O", "8h", 0.0942, 0.6378, 0]], "relaxed_in": "revPBE+D3", "starting_structure": "a measured one from the Crystallography Open Database", "before_relaxation": {"space_group": "P4_2/mbc", "cell": {"a": 8.811, "c": 6.563}, "sites": [["Pb", "4d", 0, 0.5, 0.25], ["Pb", "8h", 0.14, 0.163, 0], ["O", "8g", 0.329, 0.829, 0.25], ["O", "8h", 0.096, 0.637, 0]]}}, "values": {"volume_Å3_per_atom": 18.9, "density_g_per_cm3": 8.6, "formation_energy_eV_per_atom": -0.984, "band_gap_eV": 1.18, "least_direct_gap_eV": 1.25, "magnetic_order": "none"}, "measured": ["Measured at 293 K: a = 8.811 Å and c = 6.563 Å (Gavarri and Weigel, Journal of Solid State Chemistry, 1975; COD 9012124). The relaxed volume is 3.9% larger. In the measured cell, the relaxed fractional coordinates put every atom within 0.03 Å of its measured place."], "notes_on_the_results": {"notes": ["Relaxed Pb₃O₄: space group P4_2/mbc, 28 atoms in the primitive cell, 18.90 Å³ per atom, 8.60 g/cm³", "Neighbours: Pb1 has 6 O (2 at 2.17 and 4 at 2.24 Å) [PbO₆ octahedron, angles 83 to 99°]. Pb2 has 4 O (2 at 2.25, 1 at 2.35 and 1 at 2.75 Å) [PbO₄, all to one side, with angles of 71, 86, 97 and 145°]. O1 has 3 Pb (1 at 2.17 and 2 at 2.25 Å). O2 has 4 Pb (2 at 2.24, 1 at 2.35 and 1 at 2.75 Å). The shortest Pb–Pb distance is 3.36 Å.", "Formation energy: −0.984 eV per atom, from fcc Pb (space group Fm-3m) and O₂ molecules.", "Magnetism: no moments survive from a start with parallel spins.", "Band gap (revPBE+D3): 1.18 eV, indirect, from M to Γ. The least direct gap is 1.25 eV, at Γ. Spin–orbit coupling, which is left out, may narrow or close this gap. In our tests on 186 insulators with lead, pooled over methods from PBE and r²SCAN to hybrids and G₀W₀, it took 0.3 eV off the gap in the median, and up to 1.4."]}, "run_times": {"this_calculation": ["revPBE+D3 single point, 2 runs (28 atoms): 32 s (72 k-points) and 57 s (16 k-points, spin-polarised) on 4 vCPUs (Intel Xeon).", "revPBE+D3 relaxation (28 atoms, 16 k-points, 6 steps): 56 s on 4 vCPUs (Intel Xeon).", "revPBE+D3 single point with band energies (28 atoms, 16 k-points, bands at 28 k-points): 7 s on 16 vCPUs (AMD EPYC).", "revPBE+D3 single point with band energies (28 atoms, 16 k-points, bands at 6 k-points): 18 s on 4 vCPUs (Intel Xeon).", "s-dftd3, D3 dispersion energies at several volumes (28 atoms): 1 s on 4 vCPUs (AMD EPYC).", "Together these used 13 vCPU-minutes."]}}